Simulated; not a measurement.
{"formula": "YHfAs2", "space_group": "R-3m", "property": "orbital make-up of the electronic states", "method": {"name": "r²SCAN, with Löwdin's projections of the states", "program": "our DFT code", "known_error": "In our tests on 61 crystals, our DFT code and VASP agreed within 0.05 eV on a centre and 1 point on a share nine times in ten, but another choice of orbitals often changes a share by 10 to 60% of itself, and typically moves a centre by 0.1 eV, or by 0.3 for an early metal's d and 0.7 for a metal's p."}, "notes": ["Our DFT code projects the states on free atoms' orbitals, made orthogonal by Löwdin's method, and our own script averages over energy, so counts and shares are approximate.", "A shell's centre is the mean energy of the middle 80% of its filled states, over all its element's atoms, and its marks are the means around their 10% and 90% points. Its count includes its share of the bonds, so a formally empty shell has one too.", "Energies are from the Fermi level, and states are counted down to −17 eV. A shell may have gaps between its marks, so its centre is a mean and needn't be a level. Weight in a distant band can pull a mark far out, and the centre too.", "Densities of states are of both spins, and are converged to about 5%, except beside narrow peaks and in dips. Those at the Fermi level are averaged over about 0.1 eV, so beside a steep edge they take in its tail.", "The rest of the states lies in shells that aren't named, such as most elements' outer s, or in no orbital, as between the atoms. Most metals' empty p shells aren't projected on, so their neighbours' counts and shares take in part of that weight.", "The d shell of Y is wide enough to take in part of the neighbours' states, so its weight in the filled states and at the Fermi level can be too high.", "These states are calculated without spin–orbit coupling, which would split Hf 5d."], "structure": {"cell": {"a": 3.94, "c": 19.505}, "sites": [["Y", "3a", 0, 0, 0], ["Hf", "3b", 0, 0, 0.5], ["As", "6c", 0, 0, 0.2441]], "relaxed_in": "r²SCAN", "starting_structure": "a calculated one from the Alexandria database"}, "values": {"filled_shells": {"Y 4d": {"electrons_per_atom": 2.1, "centre_eV": null, "lower_mark_eV": null, "upper_mark_eV": -0.9}, "Hf 5d": {"electrons_per_atom": 2.9, "centre_eV": null, "lower_mark_eV": null, "upper_mark_eV": -0.7}, "As 4s": {"electrons_per_atom": 1.5, "centre_eV": -11.73, "lower_mark_eV": -12.5, "upper_mark_eV": -10.5}, "As 4p": {"electrons_per_atom": 3.9, "centre_eV": -3.72, "lower_mark_eV": -5.4, "upper_mark_eV": -2.2}}, "states_at_the_fermi_level_per_eV_per_atom": 0.38, "mean_states_per_eV_per_atom_in_ranges_from_the_fermi_level": {"−1.5 to 0 eV": 0.18, "−0.3 to 0 eV": 0.32, "0 to 0.3 eV": 0.4, "0 to 1.5 eV": 0.48}, "shares_at_the_fermi_level_percent": {"Hf 5d": 54, "Y 4d": 25, "As 4p": 14, "As 4s": 1, "the rest": 6}, "states_at_the_fermi_level_per_eV_per_atom_of_its_element": {"Y 4d": 0.39, "Hf 5d": 0.83, "As 4s": 0.007, "As 4p": 0.11}}, "ground_state": {"method": "r²SCAN", "program": "our DFT code", "energy_above_hull_meV_per_atom": 19, "magnetic_order": "none"}, "notes_on_the_results": {"notes": ["Part of Y 4d lies far down, among the s bands, which pull its lower mark down to −9.9 eV, and can pull its centre too, which comes out at −3.73 eV, so neither is given as a value.", "Part of Hf 5d lies far down, among the s bands, which pull its lower mark down to −9.2 eV, and can pull its centre too, which comes out at −3.65 eV, so neither is given as a value.", "Within 1.5 eV of the Fermi level the density of states, per eV and atom and averaged over about 0.1 eV, is highest (0.85) at the upper end of that range. Within 1.5 eV of the Fermi level it is lowest (0.11) at −1.35 eV."]}, "run_times": {"this_property": ["Our DFT code, r²SCAN single point with density of states (4 atoms, 11×11×11 k-mesh, 20×20×20 k-mesh for the density of states): 14 s on 16 vCPUs (AMD EPYC)."]}}